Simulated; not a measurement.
{"formula": "Li2CrO3", "space_group": "C2/c", "property": "effective masses", "method": {"name": "r²SCAN+U without spin–orbit coupling or phonons, as the bare bands' conductivity masses, averaged over each edge's carriers at 300 K", "program": "The DFT code and BoltzTraP2 26.3.1"}, "notes": ["A carrier's mass is the harmonic mean over directions.", "The distance to the next band is the least at one k-point, among the states within 0.1 eV of the edge.", "The moments are held in their order, which a real crystal may have lost at 300 K. Another order, even of nearly the same energy, can halve or double a heavy mass.", "Values are capped at 50 mₑ. A heavier mass is only rough, and the interpolation's noise can make it far too light.", "These masses can depend strongly on the U, and with the same U two codes differed by a quarter in one of our tests. Real carriers in such a crystal may hop as small polarons, which are left out.", "The remaining notes are on the crystal's structure and ground state.", "In our tests on oxides, the gap in r²SCAN with a U missed measured ones by 0.5 eV on average, and was about as often too wide as too narrow.", "r²SCAN+U can choose the wrong magnetic order, or give one to a crystal that really has none."], "caution": "Some of these results are doubtful; see the notes after them.", "structure": {"cell": {"a": 8.939, "b": 5.741, "c": 5.269, "beta": 118.68}, "sites": [["Li", "8f", 0.1606, 0.0792, 0.077], ["Cr", "4e", 0, 0.414, 0.25], ["O", "4e", 0, 0.1116, 0.25], ["O", "8f", 0.1495, 0.4321, 0.0682]], "relaxed_in": "r²SCAN+U (U = 1 eV on Cr)", "starting_structure": "a calculated one from the Materials Project"}, "values": {"electron_mass_mₑ": 8.1, "electron_masses_by_direction_mₑ": {"along c": 3.0, "along b": 38, "normal to the bc plane": "over 50"}, "electron_density_of_states_mass_mₑ": 11, "effective_density_of_conduction_states_at_300_K_per_cm3": 9.5e+20, "distance_to_the_next_conduction_band_of_its_spin_eV": 0.0, "hole_mass_mₑ": 4.5, "hole_masses_by_direction_mₑ": {"at 5° from c": 3.1, "along b": 3.5, "at 5° from the normal to the bc plane": 18}, "hole_density_of_states_mass_mₑ": 4.5, "effective_density_of_valence_states_at_300_K_per_cm3": 2.4e+20, "distance_to_the_next_valence_band_of_its_spin_eV": 0.41}, "ground_state": {"method": "r²SCAN+U", "program": "dft", "energy_above_hull_meV_per_atom": 3, "magnetic_order": "antiferromagnetic"}, "notes_on_the_results": {"notes": ["Electrons: 3.00 mₑ along c, 37.5 along b and 89 normal to the bc plane, with a harmonic mean of 8.08. Their density-of-states mass, with all bands and valleys, is 11.3 mₑ. At the edge's own wavevector, the next band of its spin lies 0.06 eV higher. Among the states within 0.1 eV of the edge, that vertical distance falls to zero.", "The gap of these bands, 1.87 eV, is well under HSE06's, 3.52, but HSE06 can overstate the gaps of such compounds, so either may be the nearer.", "The magnetic cell is twice as large as the crystal's primitive cell. That folds the bands, so the next band can be the same one, brought from another wavevector."], "on_the_method": {"known_error": "We have no test on magnets or on bands as narrow as its electrons' and holes', whose masses depend strongly on the functional and the U, and whose real carriers often hop as small polarons."}}, "run_times": {"this_property": ["r²SCAN+U single point with band energies, 4 runs (24 atoms, 168 k-points, spin-polarised): from 18 s (bands at 73 k-points) to 57 s (bands at 320 k-points) on 16 vCPUs (Intel Xeon), summing to 2.6 min.", "BoltzTraP2, band interpolation and Boltzmann transport (24 atoms, 12 bands, 325 irreducible k-points): 5 s on 4 vCPUs (Intel Xeon).", "Together these used 42 vCPU-minutes."]}}